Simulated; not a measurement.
{"formula": "Rb2ReBr5F", "space_group": "I4mm", "property": "band gap", "method": {"name": "HSE06, without phonons or spin–orbit coupling", "program": "dft", "known_error": "In our one test on a magnet of a 4d or 5d metal HSE06's gap was about 2 eV wider than the measured one, and in 44 magnetic insulators of 3d metals it missed by 0.7 eV on average."}, "notes": ["Whether the gap is direct is judged in the zone of the magnetic cell, which is twice as large as the crystal's primitive cell and folds its bands.", "Excitations within a partly filled d shell can absorb light far below this gap.", "Spin–orbit coupling, which is left out, may change this gap.", "The remaining notes are on the crystal's structure and ground state.", "The magnetic orders were compared without spin–orbit coupling, which is strong on Re, and can change which is lowest.", "r²SCAN+rVV10 can choose the wrong magnetic order, or give one to a crystal that really has none."], "structure": {"cell": {"a": 7.353, "c": 10.092}, "sites": [["Rb", "4b", 0, 0.5, 0], ["Re", "2a", 0, 0, 0.2484], ["Br", "2a", 0, 0, 0.0007], ["Br", "8c", 0.2422, 0.2422, 0.2512], ["F", "2a", 0, 0, 0.4415]], "relaxed_in": "r²SCAN+rVV10", "starting_structure": "a calculated one from the Alexandria database"}, "values": {"band_gap_eV": 2.74, "gap_type": "indirect", "least_direct_gap_eV": 2.79, "band_gap_with_spin_orbit_eV": null}, "ground_state": {"method": "r²SCAN+rVV10", "program": "dft", "energy_above_hull_meV_per_atom": 36, "band_gap_eV": 1.68, "band_gap_with_spin_orbit_eV": 1.59, "magnetic_order": "antiferromagnetic"}, "notes_on_the_results": {"notes": ["HSE06 with spin–orbit coupling isn't set up here for magnets. The change that the coupling makes in r²SCAN+rVV10 would leave a gap of 2.65 eV, but what it does to this partly filled shell there needn't hold in HSE06."]}, "run_times": {"this_property": ["HSE06 single point with band energies (18 atoms, 16 k-points, bands at 4 k-points, spin-polarised): 30 s on 16 vCPUs (AMD EPYC)."]}}